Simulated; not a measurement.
{"formula": "Nb3Mo3Al2", "space_group": "R32", "property": "orbital make-up of the electronic states", "method": {"name": "r²SCAN, with Löwdin's projections of the states", "program": "our DFT code", "known_error": "In our tests on 61 crystals, our DFT code and VASP agreed within 0.05 eV on a centre and 1 point on a share nine times in ten, but another choice of orbitals often changes a share by 10 to 60% of itself, and typically moves a centre by 0.1 eV, or by 0.3 for an early metal's d and 0.7 for a metal's p."}, "notes": ["Our DFT code projects the states on free atoms' orbitals, made orthogonal by Löwdin's method, and our own script averages over energy, so counts and shares are approximate.", "A shell's centre is the mean energy of the middle 80% of its filled states, over all its element's atoms, and its marks are the means around their 10% and 90% points. Its count includes its share of the bonds, so a formally empty shell has one too.", "Energies are from the Fermi level, and states are counted down to −17 eV. A shell may have gaps between its marks, so its centre is a mean and needn't be a level. Weight in a distant band can pull a mark far out, and the centre too.", "Densities of states are of both spins, and are converged to about 5%, except beside narrow peaks and in dips. Those at the Fermi level are averaged over about 0.1 eV, so beside a steep edge they take in its tail.", "The rest of the states lies in shells that aren't named, such as most elements' outer s, or in no orbital, as between the atoms. Most metals' empty p shells aren't projected on, so their neighbours' counts and shares take in part of that weight."], "structure": {"cell": {"a": 7.172, "c": 8.741}, "sites": [["Nb", "9d", 0.7473, 0, 0], ["Mo", "9e", 0.2508, 0, 0.5], ["Al", "6c", 0, 0, 0.2526]], "relaxed_in": "r²SCAN", "starting_structure": "a calculated one from the Materials Project"}, "values": {"filled_shells": {"Nb 4d": {"electrons_per_atom": 4.2, "centre_eV": -1.99, "lower_mark_eV": -4.2, "upper_mark_eV": -0.3}, "Mo 4d": {"electrons_per_atom": 5.3, "centre_eV": -1.95, "lower_mark_eV": -3.9, "upper_mark_eV": -0.4}, "Al 3p": {"electrons_per_atom": 2.2, "centre_eV": -2.58, "lower_mark_eV": -4.4, "upper_mark_eV": -0.6}}, "states_at_the_fermi_level_per_eV_per_atom": 0.94, "mean_states_per_eV_per_atom_in_ranges_from_the_fermi_level": {"−1.5 to 0 eV": 1.03, "−0.3 to 0 eV": 1.26, "0 to 0.3 eV": 0.63, "0 to 1.5 eV": 0.46}, "shares_at_the_fermi_level_percent": {"Nb 4d": 47, "Mo 4d": 33, "Al 3p": 10, "the rest": 10}, "states_at_the_fermi_level_per_eV_per_atom_of_its_element": {"Nb 4d": 1.18, "Mo 4d": 0.84, "Al 3p": 0.37}}, "ground_state": {"method": "r²SCAN", "program": "our DFT code", "energy_above_hull_meV_per_atom": 30, "magnetic_order": "none"}, "notes_on_the_results": {"notes": ["Within 1.5 eV of the Fermi level the density of states, per eV and atom and averaged over about 0.1 eV, is highest (1.51) at −0.25 eV. It stays above half of that from −0.93 to +0.13 eV. Within 1.5 eV of the Fermi level it is lowest (0.27) at +0.35 eV."]}, "run_times": {"this_property": ["Our DFT code, r²SCAN single point with density of states (8 atoms, 7×7×7 k-mesh, 13×13×13 k-mesh for the density of states): 22 s on 16 vCPUs (AMD EPYC)."]}}